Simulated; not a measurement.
{"formula": "CH6CaN2O10Re2", "space_group": "P-1", "property": "refractive index and optical absorption", "method": {"name": "r²SCAN+rVV10 by independent particles, moved to HSE06's gap, without excitons, local fields, phonons or spin–orbit coupling", "program": "dft", "known_error": "In our tests on 54 crystals with direct gaps over 1.2 eV, it missed the refractive index measured below the gap by 3% on average, while Abbe numbers were about a quarter too high, and absorption near the edge was often only half the measured."}, "notes": ["Local fields would lower the index and the absorption most for light polarised perpendicular to its layers. In our tests on four layered semiconductors, that index less the one within the layers was 0.2 to 0.6 too high, so a large birefringence may be half the real one, and a small one many times too small or of the wrong sign. If p, d or f levels of Re form a band edge, spin–orbit coupling mixes them, which can brighten a weak or forbidden transition, though not one that parity forbids, and can shrink the spread between polarisations.", "The onsets share the error of HSE06's gap. In our tests on 35 oxides of early transition metals to which it gave over 4 eV, HSE06's gap was always wider than the measured one, mostly an edge of absorption, by 1.0 eV on average.", "Coordinates of k are in the reciprocal axes of the conventional cell.", "The remaining notes are on the crystal's structure and ground state.", "The gap in r²SCAN+rVV10 is typically 20 to 30% too narrow, by our tests."], "structure": {"cell": {"a": 7.212, "b": 8.977, "c": 8.897, "alpha": 110.88, "beta": 90.24, "gamma": 105.15}, "sites": [["Ca", "2i", 0.075, 0.2169, 0.4851], ["Re", "2i", 0.2141, 0.6677, 0.8328], ["Re", "2i", 0.3418, 0.618, 0.3541], ["C", "2i", 0.2572, 0.1215, 0.7604], ["O", "2i", 0.1272, 0.7619, 0.7215], ["O", "2i", 0.123, 0.0649, 0.6453], ["O", "2i", 0.0995, 0.4563, 0.7543], ["O", "2i", 0.1715, 0.7585, 0.0312], ["O", "2i", 0.2184, 0.4698, 0.4278], ["O", "2i", 0.2312, 0.0933, 0.2607], ["O", "2i", 0.2499, 0.7881, 0.4266], ["O", "2i", 0.3159, 0.5396, 0.1464], ["O", "2i", 0.4163, 0.3211, 0.5759], ["O", "2i", 0.4614, 0.7039, 0.8252], ["N", "2i", 0.24, 0.2306, 0.9034], ["N", "2i", 0.4196, 0.0732, 0.7405], ["H", "2i", 0.1288, 0.2807, 0.9108], ["H", "2i", 0.1835, -0.0169, 0.1783], ["H", "2i", 0.3509, 0.2899, 0.9922], ["H", "2i", 0.3343, 0.1574, 0.2199], ["H", "2i", 0.4256, 0.983, 0.6349], ["H", "2i", 0.4665, 0.8775, 0.1738]], "relaxed_in": "r²SCAN+rVV10", "starting_structure": "a calculated one from the Materials Project"}, "values": {"refractive_index_at_long_wavelengths": 1.81, "electronic_permittivity": 3.29, "refractive_index_at_589_nm": 1.85, "refractive_index_at_589_nm_by_polarisation": {"at 26° from b": 1.81, "at 14° from a": 1.86, "at 41° from c": 1.88}, "birefringence_at_long_wavelengths": 0.064, "birefringence_at_589_nm": 0.067, "abbe_number": 32, "onset_of_direct_absorption_at_1_per_μm_eV": 4.83, "onset_above_band_gap_eV": 0.04, "onset_of_direct_absorption_at_10_per_μm_eV": 5.62, "direct_absorption_at_589_nm_per_μm": 0, "efficiency_of_an_ideal_solar_cell_0.5_μm_thick_by_direct_absorption_percent": 0.0}, "ground_state": {"method": "r²SCAN+rVV10", "program": "dft", "energy_above_hull_meV_per_atom": 41, "magnetic_order": "none"}, "notes_on_the_results": {"notes": ["Every transition is moved up by 1.02 eV, which makes the least direct gap 4.83 eV, as in HSE06. The band gap in HSE06 is 4.79 eV, and without phonons nothing is absorbed between the two.", "The transition across r²SCAN+rVV10's least direct gap, at a point near k = (0.17, 0.33, −0.37), is forbidden or nearly so: its Kane energy 2|p|²/m is under 0.01 eV. The first transition at that point whose mean Kane energy is 1 eV or more lies 1.44 eV higher.", "Some polarisation reaches 1 per μm at 4.83 eV, and at 4.94 eV all of them do, a spread of 0.11 eV. The first polarisation lies at 8° from b and the last at 37° from a, 86° apart.", "Up to 12 eV, the mean ε₂, smoothed by 0.1 eV, has peaks of 0.30 at 5.0 eV, 6.4 at 6.3 eV, 4.3 at 8.4 eV and 4.3 at 10.3 eV."]}, "run_times": {"this_property": ["HSE06 single point with band energies (44 atoms, 12 k-points, bands at 8 k-points): 43 s on 16 vCPUs (AMD EPYC).", "r²SCAN+rVV10 single point with independent-particle optics (44 atoms, 36 k-points, 268 bands, k·p interpolation between the k-points): 43 s on 16 vCPUs (AMD EPYC).", "r²SCAN+rVV10 single point with independent-particle optics (44 atoms, 36 k-points, 1 k-point for the optics, 101 empty bands): 41 s on 16 vCPUs (AMD EPYC).", "Together these used 34 vCPU-minutes."]}}